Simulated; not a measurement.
{"formula": "CaGe(SO4)3", "space_group": "R3c", "property": "elastic stiffness", "method": {"name": "r²SCAN, from the stresses under strains of about 1% with the atoms relaxed, at 0 K", "program": "dft", "known_error": "In our tests of r²SCAN on semiconductors and insulators without moments, the bulk modulus was typically 6% from the measured one (167 crystals), and the shear modulus 4%, mostly too high (57)."}, "notes": ["The constants are the independent ones, in Voigt's notation, with x along a and y in the plane of a and b.", "The first three moduli are a polycrystal's, as Hill's means of Reuss's and Voigt's bounds, and they give the sound speeds and the Debye temperature. The hydrostatic bulk modulus is a single crystal's, in the limit of zero pressure. The minimum conductivity is Cahill's estimate of what vibrations alone would carry in the same solid fully disordered, at high temperature, and isn't the crystal's.", "An elastically stable crystal can still have unstable vibrations.", "The remaining notes are on the crystal's structure and ground state.", "The gap in r²SCAN is typically 20 to 30% too narrow, by our tests."], "caution": "Some of these results are doubtful; see the notes after them.", "values": {"bulk_modulus_GPa": 71.4, "shear_modulus_GPa": 32.5, "young_modulus_GPa": 84.6, "poisson_ratio": 0.3, "elastically_stable": true, "elastic_constants_GPa": {"C11": 111, "C12": 38.5, "C13": 63.5, "C33": 90.5, "C44": 52.9, "C14": -16.5}, "density_g_per_cm3": 2.92, "hydrostatic_bulk_modulus_GPa": 71.4, "bulk_modulus_bounds_GPa": [71.4, 71.4], "shear_modulus_bounds_GPa": [26.7, 38.2], "universal_anisotropy_index": 2.1, "bulk_over_shear_modulus": 2.2, "young_moduli_along_x_y_z_GPa": [61.2, 61.2, 36.5], "linear_compressibilities_along_x_y_z_per_TPa": [4.95, 4.95, 4.11], "longitudinal_sound_speed_km_per_s": 6.26, "transverse_sound_speed_km_per_s": 3.33, "mean_sound_speed_km_per_s": 3.72, "debye_temperature_K": 467, "minimum_lattice_thermal_conductivity_W_per_m_K": 1.3}, "structure": {"cell": {"a": 8.476, "c": 21.963}, "sites": [["Ca", "6a", 0, 0, -0.001], ["Ge", "6a", 0, 0, 0.2189], ["S", "18b", 0.0976, 0.3621, 0.2888], ["O", "18b", 0.0347, 0.2869, 0.9809], ["O", "18b", 0.1233, 0.2034, 0.2712], ["O", "18b", 0.1349, 0.482, 0.238], ["O", "18b", 0.2439, 0.4512, 0.3381]], "relaxed_in": "r²SCAN", "starting_structure": "a calculated one from the Materials Project"}, "ground_state": {"method": "r²SCAN", "program": "dft", "energy_above_hull_meV_per_atom": 4, "magnetic_order": "none"}, "notes_on_the_results": {"notes": ["The crystal is so anisotropic that its polycrystal's shear modulus, and what follows from that, is only a rough guide.", "The remaining notes are on the crystal's structure and ground state.", "The crystal's relaxation moved far from the starting structure."]}, "run_times": {"this_property": ["r²SCAN relaxation in a fixed cell for the elastic constants, 5 runs (34 atoms, 50 k-points): from 24 s (5 steps) to 68 s (6 steps) on 16 vCPUs, summing to 3.8 min."]}}